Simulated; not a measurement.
{"formula": "Ba2Pt6SiSb", "space_group": "C2/m", "property": "plasma frequency and Fermi velocity", "method": {"name": "r²SCAN", "program": "The DFT code and BoltzTraP2 26.3.1", "known_error": "In our tests on 28 metals, its plasma frequencies missed the measured ones by 13% in the median and were mostly too high, most of all in the magnets Fe and FeSn, at 1.7 and 2.6 times the measured."}, "notes": ["BoltzTraP2 interpolated the bands from 690 irreducible k-points. The sums over the Fermi surface are at 300 K, without spin–orbit coupling. The plasma frequency is Drude's, unscreened. All electrons are taken to have one mean free path λ, which isn't calculated. Correlations that make electrons heavier are left out."], "structure": {"cell": {"a": 12.163, "b": 5.738, "c": 8.222, "beta": 128.26}, "sites": [["Ba", "4i", 0.2514, 0, 0.6895], ["Pt", "4i", 0.244, 0, 0.1335], ["Pt", "8j", 0.0395, 0.244, 0.8007], ["Si", "2a", 0, 0, 0], ["Sb", "2d", 0, 0.5, 0.5]], "relaxed_in": "r²SCAN", "starting_structure": "a calculated one from the Alexandria database"}, "values": {"plasma_frequency_eV": 3.26, "rms_fermi_velocity_1e5_m_per_s": 5.1, "resistivity_times_mean_free_path_1e-16_ohm_m2": 25.4, "lowest_plasma_frequency_eV": 2.51, "highest_plasma_frequency_eV": 3.63, "resistivity_times_mean_free_path_along_best_axis_1e-16_ohm_m2": 20.8, "resistivity_times_mean_free_path_along_worst_axis_1e-16_ohm_m2": 40.7}, "ground_state": {"method": "r²SCAN", "program": "dft", "energy_above_hull_meV_per_atom": 39, "magnetic_order": "none"}, "notes_on_the_results": {"notes": ["The plasma frequency is 3.63 eV at 11° from the normal to the ab plane, 3.53 along b and 2.51 at 11° from a, with a root mean square of 3.26. On their own k-mesh, these sums have 0.35 states per eV and atom at the Fermi level.", "The resistivity times λ is 20.8 × 10⁻¹⁶ Ω m² at 13° from the normal to the ab plane, 22.1 along b and 40.7 at 13° from a, with a harmonic mean of 25.4."]}, "run_times": {"this_property": ["r²SCAN single point with band energies, 5 runs (10 atoms, 200 k-points): from 13 s (bands at 95 k-points) to 26 s (bands at 320 k-points) on 16 vCPUs (AMD EPYC), summing to 1.8 min.", "BoltzTraP2, band interpolation and Boltzmann transport, 3 runs (10 atoms, 4 bands): from 3 s (95 irreducible k-points) to 4 s (690 irreducible k-points) on 4 vCPUs (AMD EPYC), summing to 11 s.", "Together these used 29 vCPU-minutes."]}}